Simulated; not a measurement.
{"step": "SiH3N(CH3)2* → N(CH3)2* + SiH3*", "covered_by": "Si*, 18 in the cell, or 14.5 a nm²", "face": "tetragonal WSi₂(112)", "about": "Part of a network of reactions for the thermal atomic layer deposition of WSi2 on itself. The slab was cut from the crystal at rev-vdW-DF2's lattice (a = 3.226, c = 7.858 Å), and is 8.4 Å thick, with its lowest 57% of atoms held and Si outermost. In rev-vdW-DF2 it had the lowest surface energy of 19 endings of 9 low-index faces that aren't polar, each in its smallest cell, at chemical potentials midway between those of the film's equilibria with its two neighbouring solids. In rev-vdW-DF2's tests of this slab with Cl, CO and an adatom, a finer k-mesh than the energies' moved an energy of adsorption by up to 0.005 eV (0.3%), a wider cell (where the site was the same) by 0.04 eV (2.4%), and more held layers by 0.09 eV (5.5%), where the percentages are of those energies' mean size. Its outer atoms shift off their symmetric places, in patterns that lie within 0.02 eV a cell of one another. The film is taken to be this form of the crystal, though it may grow in another, or be amorphous.", "method": "Plane-wave PAW DFT in our DFT code. rev-vdW-DF2 made the structures and vibrations, from starts that learned potentials proposed, and r²SCAN+rVV10, optB88-vdW and RPBE are single points on those structures. optB88-vdW is close kin to rev-vdW-DF2, so their agreement shows little. RPBE has no dispersion, so it binds large fragments too weakly, to the slab and to each other. A star marks what is adsorbed. Energies are electronic, with no zero-point energy unless they say so. PET-MAD ran with D3 dispersion. The slab is W24Si60, with its lowest 48 atoms held, in a cell of 1.24 nm² by 27.5 Å, with a dipole correction. Its k-mesh is 2×2 shifted for structures and 3×3 for energies, which are extrapolated from a Gaussian smearing of 0.2 eV. Each energy had a search for lower electronic states. rev-vdW-DF2's also tested for a magnet, and the other methods have spin only where it found one. In a bond or a structure the slab's atoms are marked (s) and the layer's (l), and z is from the slab's highest atom under the layer alone. Atoms count as bonded within 1.22 times the sum of their covalent radii plus 0.1 Å, and hollows of different stacking aren't told apart. Wavenumbers are with the slab held still, so by the reduced mass the stretch of a bond to one of its atoms is too low, by up to about half where that atom is much the lighter. The layer is held still too, so the stretch of a heavy atom's bond to one of its light atoms can be several times too low. The layer serves as the surface. Its atoms stay near their places in the lowest arrangement found in which all touch the slab, and none of the slab's moves by over about 1.8 Å. Each energy is taken against that layer alone. Whatever the equation names is added to the whole layer. Whether such a layer would form, or last at a process's temperature, isn't tested here. Each reactant and product is at its lowest found, in a cell of its own with the whole layer. But SiH3N(CH3)2* was sought by landing the free molecule, so a lower form may lie behind a barrier. A path may pass through such a form, and the values still count from the given one.", "the_layer_alone_in_rev-vdW-DF2": {"copies_by_their_bonds": {"Si to 1 Si": 7, "Si to 2 Si and 1 W": 6, "Si to 2 Si": 2, "Si to 1 Si and 1 W": 1, "Si to 3 Si and 1 W": 1, "Si to 3 Si": 1}, "contacts_of_bonding_length_between_copies": {"Si–Si": 27}, "it_rebuilds_the_face": "It moves atoms of the slab by up to about 1.4 Å."}, "search": "The learned potential PET-MAD began 18 scans and 40 guesses with the bonds half made, and refined the lowest. DFT tried 3 of its lowest paths, and a lower one may exist. Moves between sites are taken to be faster than the step.", "known_errors": ["Against 15 barriers of small molecules on Ru, Rh, Ir and NiAl, derived from measurements (three are those of functionals that match molecular beams, one of them RPBE), the mean absolute error was 0.41 eV (46% of the mean size) in rev-vdW-DF2, 0.50 (55%) in r²SCAN+rVV10, 0.35 (39%) in optB88-vdW and 0.16 (18%) in RPBE. On average rev-vdW-DF2 put the 7 from the gas 0.56 eV (77%) too low, the 5 splittings on the surface 0.29 eV (31%) too low and the 3 recombinations 0.28 eV (22%) too high. In rev-vdW-DF2, 29 differences between them of over 0.2 eV (0.87 on average) were 58% off, and 86% had the right sign. So rev-vdW-DF2 missed our pass mark (0.2 eV and 25%, with differences under 50% off and 85% right in sign). RPBE met it. Trends between faces are barely tested. No measured case had a halogen, a precursor or a large ligand, or was on Mo or a silicide.", "That check is of clean faces. Among spectators only two values were checked, water's binding among O on Ru and CO's barrier to burning among O on Rh (with 0.44 of a layer, against the measured 0.5), and the mean absolute error was 0.18 eV (20% of the mean size) in rev-vdW-DF2, 0.33 (37%) in r²SCAN+rVV10, 0.18 (21%) in optB88-vdW and 0.27 (30%) in RPBE. These are too few for a pass.", "A lower arrangement may exist. A fragment that is no step's reactant has seldom had such a start.", "Of 161 random states and tops on covered faces, a search twice as long from another seed found one lower by over 0.1 eV for 29 (18%), by 1.12 eV at most, and only a higher one for 25. It found one for 1 of the 2 that had none.", "In 14 random cases with no spin in the narrower cells, VASP's r²SCAN+rVV10 gave the saddles' heights over their two ends within 0.008 eV of this program's on average (1.0% of their mean size), and 0.04 eV at worst."], "outcome": "The top is a saddle that was converged on DFT's forces, with a negative curvature along its mode. DFT relaxations from its two sides gave the structures before and after it. Those could stop at 0.05 eV/Å, so either may be a shelf and no true minimum.", "top_above_the_reactants_eV": {"covered": {"rev-vdW-DF2": 0.49, "r²SCAN+rVV10": 0.55, "optB88-vdW": 0.53, "RPBE": 0.43, "range": "0.12 eV, 24% of their mean size (0.06 eV without RPBE)"}, "clean": {"rev-vdW-DF2": 0.61, "r²SCAN+rVV10": 0.7, "optB88-vdW": 0.64, "RPBE": 0.63}}, "top_above_the_free_molecule_eV": {"covered": {"rev-vdW-DF2": -0.66, "r²SCAN+rVV10": -0.72, "optB88-vdW": -0.69, "RPBE": 0.33, "range": "1.05 eV, 175% of their mean size (0.06 eV without RPBE)", "signs": "differ, but only by RPBE's"}, "clean": {"rev-vdW-DF2": -0.71, "r²SCAN+rVV10": -0.73, "optB88-vdW": -0.69, "RPBE": 0.39}}, "rise_of_the_top_from_the_clean_face_eV": {"rev-vdW-DF2": 0.05, "r²SCAN+rVV10": 0.01, "optB88-vdW": 0.0, "RPBE": -0.07, "range": "0.12 eV, of values near zero (0.05 eV without RPBE)", "signs": "differ, but only by RPBE's"}, "rates": {"about": "By transition-state theory, at kT/h over the highest in free energy of the top and the two sides, with no tunnelling, diffusion or count of equivalent paths. Where two fragments meet, a constant is per site, and is to be multiplied by both coverages. The adsorbate's atoms vibrate harmonically on a rigid slab, with imaginary modes and those under 50 cm⁻¹ raised to that, which understates the entropy of what is loosely bound. They leave out the layer's own vibrations and the entropy of its arrangements. The products apart have no energy here, so no rise to them is counted.", "°C": [200, 300, 400], "forward": {"rev-vdW-DF2_zero_point_change_to_the_top_eV": -0.06, "rev-vdW-DF2_prefactor_over_the_top_at_300_°C_per_s": "2.6e+12", "log10_rate_constant_per_s": {"rev-vdW-DF2": [7.8, 8.6, 9.2], "r²SCAN+rVV10": [7.1, 8.1, 8.7], "optB88-vdW": [7.3, 8.3, 8.9], "RPBE": [8.4, 9.1, 9.6], "range": [1.3, 1.0, 0.9], "range_without_RPBE": [0.7, 0.5, 0.5]}}, "from_the_gas": {"about": "Of an ideal gas that is trapped at every collision, and then either leaves or takes this step, on 15 sites a nm².", "collisions_per_site_and_s_at_10_Pa": [9300.0, 8500.0, 7800.0], "log10_chance_per_collision": {"rev-vdW-DF2": [0.0, -0.4, -0.9], "r²SCAN+rVV10": [0.0, -0.1, -0.5], "optB88-vdW": [0.0, -0.3, -0.7], "RPBE": [-9.6, -8.8, -8.2], "range": [9.6, 8.7, 7.7], "range_without_RPBE": [0.0, 0.3, 0.4]}}}, "in_rev-vdW-DF2": {"apart": {"SiH3N(CH3)2*": "N to 1 Si", "SiH3*": "Si to 1 Si"}, "along_the_path": {"before": {"eV_against_the_top_on_the_structures_mesh": -0.5, "parting_N5–Si10_Å": 1.83, "bonded": "N to 1 Si"}, "top": {"eV_against_the_top_on_the_structures_mesh": 0.0, "parting_N5–Si10_Å": 2.48, "bonded": "N to 1 Si; Si to 2 Si"}, "after": {"eV_against_the_top_on_the_structures_mesh": -0.48, "parting_N5–Si10_Å": 3.85, "bonded": "N to 1 Si; Si to 1 Si"}}, "at_the_top": {"bonds_to_the_slab_Å": {"N5–Si(l)": [1.83], "Si10–Si(l)": [2.48, 2.89]}, "own_bonds_Å": {"C1–N5": 1.47, "N5–C6": 1.47, "Si10–H11": 1.5, "Si10–H12": 1.5, "Si10–H13": 1.5}, "bader_charge_e": -0.43, "bader_charges_e": {"C1": 0.3, "N5": -1.38, "C6": 0.3, "Si10": 2.19}, "work_function_eV": {"the_layer_alone": 4.77, "with_it": 4.14}, "wavenumbers_cm-1": "147i 94 106 121 179 184 205 211 271 282 339 362 493 536 743 772 816 901 941 1026 1075 1119 1126 1207 1386 1411 1423 1435 1439 1454 2016 2098 2106 2893 2896 2959 2963 2999 3006", "structure_Å": "C1 0.00 0.00 5.20; H2 -0.90 0.52 4.83; H3 0.29 0.45 6.17; H4 -0.25 -1.06 5.37; N5 1.11 0.15 4.25; C6 2.35 -0.41 4.81; H7 3.19 -0.25 4.12; H8 2.58 0.09 5.76; H9 2.25 -1.50 4.99; Si10 1.46 2.58 3.86; H11 2.68 1.92 3.28; H12 1.79 3.00 5.26; H13 -0.02 2.44 3.73; Si(l) 0.74 -0.39 2.54; Si(l) 1.64 4.38 2.15; Si(l) 0.80 2.26 1.07"}}, "notes": ["SiH3N(CH3)2* is taken as it lands from the gas, with no full bond from its Si to the slab. A form with one may be much lower, and may be the one in which it lands on another face."], "doubts": ["Some of these results are doubtful; see the notes after them."], "notes_on_the_results": {"doubts": ["SiH3* moves distant atoms of the slab or the layer by up to 0.58 Å, so its energy may include a change of the face itself."]}, "run_times": ["a search for a fragment's layers with the learned potential PET-MAD (113 atoms): 3,032 s on 16 vCPUs (AMD EPYC).", "anneals by molecular dynamics, and relaxations with a learned potential, and not DFT (102 atoms): 103 s on one shared H100.", "relaxations with a learned potential, and not DFT (102 atoms): 2 s on one shared H100.", "rev-vdW-DF2 relaxation of a slab in our DFT code, 5 runs (102 atoms): 54 to 123 s each on 16 vCPUs (AMD EPYC).", "rev-vdW-DF2 single point on a slab in our DFT code, with a search for lower electronic states, 4 runs (102 to 115 atoms): 28 to 286 s each on 16 vCPUs (AMD EPYC).", "a search for a fragment's poses with the learned potential PET-MAD (115 atoms): 1,182 s on 16 vCPUs (Intel Xeon).", "a search for a step's saddles with the learned potential PET-MAD (115 atoms): 2,604 s on 16 vCPUs (Intel Xeon).", "rev-vdW-DF2 search for a saddle and its ends in our DFT code, with the learned potential PET-MAD choosing the steps (115 atoms): 1,254 s on 16 vCPUs (Intel Xeon).", "r²SCAN+rVV10 single point on a slab in our DFT code, with a search for lower electronic states, 2 runs (102 to 115 atoms): 154 to 159 s each on 16 vCPUs (AMD EPYC).", "optB88-vdW single point on a slab in our DFT code, with a search for lower electronic states, 2 runs (102 to 115 atoms): 45 to 50 s each on 16 vCPUs (AMD EPYC).", "RPBE single point on a slab in our DFT code, with a search for lower electronic states, 2 runs (102 to 115 atoms): 49 to 51 s each on 16 vCPUs (AMD EPYC).", "rev-vdW-DF2 force constants of an adsorbate by finite differences in our DFT code, 3 runs (115 atoms): 421 to 839 s each on 16 vCPUs (AMD EPYC, Intel Xeon)."]}